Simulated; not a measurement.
{"step": "MoO2Cl2* → MoO2Cl* + Cl*", "face": "tetragonal MoSi₂(112)", "about": "Part of a network of reactions for the thermal atomic layer deposition of MoSi2 on itself. The slab was cut from the crystal at rev-vdW-DF2's lattice (a = 3.215, c = 7.867 Å), and is 8.3 Å thick, with its lowest 57% of atoms held and Si outermost. In rev-vdW-DF2 it had the lowest surface energy of 19 endings of 9 low-index faces that aren't polar, each in its smallest cell, at chemical potentials midway between those of the film's equilibria with its two neighbouring solids. In rev-vdW-DF2's tests of this slab with Cl, CO and an adatom, a finer k-mesh than the energies' moved an energy of adsorption by up to 0.02 eV (1.8%), a wider cell (where the site was the same) by 0.03 eV (2.3%), and more held layers by 0.09 eV (7.4%), where the percentages are of those energies' mean size. Its outer atoms shift off their symmetric places, in patterns that lie within 0.02 eV a cell of one another. The film is taken to be this form of the crystal, though it may grow in another, or be amorphous.", "method": "Plane-wave PAW DFT in our DFT code. rev-vdW-DF2 made the structures and vibrations, from starts that learned potentials proposed, and r²SCAN+rVV10, optB88-vdW and RPBE are single points on those structures. optB88-vdW is close kin to rev-vdW-DF2, so their agreement shows little, and RPBE has no dispersion, so it binds large fragments too weakly. A star marks what is adsorbed. Each fragment is alone in its cell on a clean face, where a film that grows is crowded and rough. Energies are electronic, with no zero-point energy unless they say so. The slab is Mo24Si60, with its lowest 48 atoms held, in a cell of 1.24 nm² by 25 Å, with a dipole correction. Its k-mesh is 2×2 shifted for structures and 3×3 for energies, which are extrapolated from a Gaussian smearing of 0.2 eV. Each energy had a search for lower electronic states. rev-vdW-DF2's also tested for a magnet, and the other methods have spin only where it found one. Wavenumbers are with the slab held still, so by the reduced mass the stretch of a bond to one of its atoms is too low, by up to about half where that atom is much the lighter. Reactants and products are each at their lowest found, and apart, from runs that aren't among those timed here. For a metal complex that any cycle doses, a whole silane, H2, O2, O3 and N2O, that is only among the forms in which it lands from the gas. Free molecules and solids were relaxed in rev-vdW-DF2 too, in cells and meshes of their own, and each method has one cutoff for them and the slab. Atoms count as bonded within 1.22 times the sum of their covalent radii plus 0.1 Å, and hollows of different stacking aren't told apart.", "search": "The learned potential PET-MAD began 18 scans and 40 guesses with the bonds half made, and refined the lowest, which it also tried at 24 other places. Another learned potential climbed from 32 copies of the lowest tops. DFT tried 2 of the lowest paths, and a lower one may exist. Moves between sites and conformers are taken to be faster than the step. One calculator jumped between all these structures, which is the likely cause of any warning on its trajectory's energy.", "known_errors": ["Against 15 barriers of small molecules on Ru, Rh, Ir and NiAl, derived from measurements (three are those of functionals that match molecular beams, one of them RPBE), the mean absolute error was 0.41 eV (46% of the mean size) in rev-vdW-DF2, 0.50 (55%) in r²SCAN+rVV10, 0.35 (39%) in optB88-vdW and 0.16 (18%) in RPBE. On average rev-vdW-DF2 put the 7 from the gas 0.56 eV (77%) too low, the 5 splittings on the surface 0.29 eV (31%) too low and the 3 recombinations 0.28 eV (22%) too high. In rev-vdW-DF2, 29 differences between them of over 0.2 eV (0.87 on average) were 58% off, and 86% had the right sign. So rev-vdW-DF2 missed our pass mark (0.2 eV and 25%, with differences under 50% off and 85% right in sign). RPBE met it. Trends between faces are barely tested. No measured case had a halogen, a precursor or a large ligand, or was on Mo or a silicide.", "In all 26 whole reactions that were checked against tabulated enthalpies (of metal halides, carbonyls and RuO₄), all four methods put the way from the gaseous precursor to the film too far uphill, by a mean 1.6 to 1.9 eV a molecule (47% to 57% of the mean size). Their spread doesn't show this error, and how it's shared among the steps is unknown.", "A random 162 steps were searched again on PET-MAD alone, about three times as hard and from another seed. In rev-vdW-DF2 its top was over 0.1 eV lower (about 14% of a typical barrier) in 24, and that much higher in 11. Only 10 of the lower ones were converged saddles that lead to the products, and those were at most 0.5 eV lower.", "As a test of the program alone, VASP made r²SCAN+rVV10 single points on the same structures for 1099 steps of smaller fragments without spin. Its barriers differed from our DFT code's by a mean 0.004 eV (0.6% of their mean size), and by at most 0.03."], "outcome": "The top is a saddle that was converged on DFT's forces, with a negative curvature along its mode. DFT relaxations from its two sides gave the structures before and after it. Those could stop at 0.05 eV/Å, so either may be a shelf and no true minimum.", "top_above_the_reactants_eV": {"rev-vdW-DF2": 0.19, "r²SCAN+rVV10": -0.02, "optB88-vdW": 0.22, "RPBE": 0.19, "range": "0.24 eV, 155% of their mean size (0.24 eV without RPBE)"}, "top_above_the_free_molecule_eV": {"rev-vdW-DF2": -2.78, "r²SCAN+rVV10": -3.27, "optB88-vdW": -2.8, "RPBE": -1.2, "range": "2.07 eV, 82% of their mean size (0.49 eV without RPBE)", "signs": "agree"}, "reaction_energy_eV": {"rev-vdW-DF2": -1.05, "r²SCAN+rVV10": -1.29, "optB88-vdW": -0.99, "RPBE": -1.35, "range": "0.36 eV, 31% of their mean size (0.30 eV without RPBE)", "signs": "agree"}, "rates": {"about": "By transition-state theory, at kT/h over the highest in free energy of the top and the two sides, with no tunnelling, diffusion or count of equivalent paths. Where two fragments meet, a constant is per site, and is to be multiplied by both coverages. The adsorbate's atoms vibrate harmonically on a rigid slab, with imaginary modes and those under 50 cm⁻¹ raised to that, which understates the entropy of what is loosely bound.", "°C": [200, 300, 400], "forward": {"rev-vdW-DF2_zero_point_change_to_the_top_eV": -0.02, "rev-vdW-DF2_prefactor_over_the_top_at_300_°C_per_s": "4.3e+12", "log10_rate_constant_per_s": {"rev-vdW-DF2": [10.9, 11.2, 11.4], "r²SCAN+rVV10": [13.0, 13.0, 13.0], "optB88-vdW": [10.5, 10.9, 11.2], "RPBE": [10.8, 11.1, 11.4], "range": [2.5, 2.1, 1.8], "range_without_RPBE": [2.5, 2.1, 1.8]}}, "backward": {"rev-vdW-DF2_zero_point_change_to_the_top_eV": -0.01, "rev-vdW-DF2_prefactor_over_the_top_at_300_°C_per_s": "1.6e+12", "log10_rate_constant_per_s": {"rev-vdW-DF2": [-0.9, 1.4, 3.0], "r²SCAN+rVV10": [-1.2, 1.2, 2.8], "optB88-vdW": [-0.5, 1.7, 3.3], "RPBE": [-4.1, -1.3, 0.7], "range": [3.6, 3.0, 2.6], "range_without_RPBE": [0.7, 0.5, 0.5]}}, "from_the_gas": {"about": "Of an ideal gas that is trapped at every collision, and then either leaves or takes this step, on 15 sites a nm².", "collisions_per_site_and_s_at_10_Pa": [5700.0, 5200.0, 4800.0], "log10_chance_per_collision": {"rev-vdW-DF2": [0.0, 0.0, 0.0], "r²SCAN+rVV10": [0.0, 0.0, 0.0], "optB88-vdW": [0.0, 0.0, 0.0], "RPBE": [0.0, 0.0, 0.0], "range": [0.0, 0.0, 0.0], "range_without_RPBE": [0.0, 0.0, 0.0]}}}, "in_rev-vdW-DF2": {"apart": {"MoO2Cl2*": "Mo to 1 Mo and 3 Si; O to 1 Si (×2)", "MoO2Cl*": "Mo to 2 Mo and 5 Si; O to 1 Si (×2)", "Cl*": "Cl to 1 Si"}, "along_the_path": {"before": {"eV_against_the_top_on_the_structures_mesh": -0.01, "parting_Mo1–Cl3_Å": 2.75, "bonded": "Mo to 1 Mo and 3 Si; Cl to 1 Si; O to 1 Si; O to 2 Si"}, "top": {"eV_against_the_top_on_the_structures_mesh": 0.0, "parting_Mo1–Cl3_Å": 3.0, "bonded": "Mo to 1 Mo and 4 Si; Cl to 1 Si; O to 1 Si; O to 2 Si"}, "after": {"eV_against_the_top_on_the_structures_mesh": -0.22, "parting_Mo1–Cl3_Å": 4.22, "bonded": "Mo to 2 Mo and 5 Si; Cl to 1 Si; O to 1 Si; O to 2 Si"}}, "at_the_top": {"bonds_to_the_slab_Å": {"Mo1–Si(s)": [2.46, 2.71, 2.82, 3.19], "Mo1–Mo(s)": [3.03], "Cl3–Si(s)": [2.21], "O4–Si(s)": [1.66], "O5–Si(s)": [1.79, 1.8]}, "own_bonds_Å": {"Mo1–Cl2": 2.32, "Mo1–O4": 1.97, "Mo1–O5": 2.08}, "bader_charge_e": -2.75, "bader_charges_e": {"Mo1": 1.27, "Cl2": -0.52, "Cl3": -0.67, "O4": -1.32, "O5": -1.51}, "work_function_eV": {"clean": 4.58, "with_it": 5.15}, "d_band_centre_of_the_bonded_atoms_when_clean_eV": -0.28, "moment_of_the_cell_μB": 0.61, "largest_move_of_a_slab_atom_Å": 0.57, "wavenumbers_cm-1": "48i 69 76 94 116 127 178 201 261 343 365 403 504 508 631", "structure_Å": "Mo1 0.00 0.00 0.99; Cl2 1.67 -0.53 2.50; Cl3 0.52 2.72 2.15; O4 -1.87 0.31 1.52; O5 -0.49 -2.02 0.84; Si(s) -0.02 -0.48 -1.68; Mo(s) -0.78 1.91 -1.23; Si(s) 1.62 1.14 -0.47; Si(s) -2.59 0.60 0.06; Si(s) 0.83 -2.92 0.02; Si(s) 0.80 3.51 0.11; Si(s) -1.78 -2.35 -0.37"}}, "doubts": ["Some of these results are doubtful; see the notes after them."], "notes_on_the_results": {"doubts": ["MoO2Cl* moves distant atoms of the slab by up to 0.41 Å, so its energy may include a change of the face itself."]}, "run_times": ["a search for a fragment's poses with the learned potential PET-MAD (89 atoms): 1,492 s on 16 vCPUs (AMD EPYC).", "a search for a step's saddles with the learned potential PET-MAD (89 atoms): 1,241 s on 16 vCPUs (AMD EPYC).", "rev-vdW-DF2 search for a saddle and its ends in our DFT code, with the learned potential PET-MAD choosing the steps (89 atoms): 3,429 s on 16 vCPUs (AMD EPYC).", "rev-vdW-DF2 relaxation of a slab in our DFT code (84 atoms): 23 s on 16 vCPUs (AMD EPYC).", "rev-vdW-DF2 single point on a slab in our DFT code, with a search for lower electronic states, 3 runs (84 to 89 atoms): 16 to 273 s each on 16 vCPUs (AMD EPYC).", "r²SCAN+rVV10 single point on a slab in our DFT code, with a search for lower electronic states, 2 runs (84 to 89 atoms): 92 to 357 s each on 16 vCPUs (AMD EPYC).", "optB88-vdW single point on a slab in our DFT code, with a search for lower electronic states, 2 runs (84 to 89 atoms): 29 to 254 s each on 16 vCPUs (AMD EPYC).", "RPBE single point on a slab in our DFT code, with a search for lower electronic states, 2 runs (84 to 89 atoms): 41 to 225 s each on 16 vCPUs (AMD EPYC).", "searches for saddles and their ends with a learned potential, and not DFT (89 atoms): 30 s on one shared H100.", "rev-vdW-DF2 force constants of an adsorbate by finite differences in our DFT code (89 atoms): 717 s on 16 vCPUs (AMD EPYC)."]}